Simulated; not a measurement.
{"formula": "C8H6CdClN3O3S", "space_group": "P2_1", "property": "effective masses", "method": {"name": "r²SCAN+rVV10 without spin–orbit coupling or phonons, as the bare bands' conductivity masses, averaged over each edge's carriers at 300 K", "program": "The DFT code and BoltzTraP2 26.3.1"}, "notes": ["A carrier's mass is the harmonic mean over directions.", "The distance to the next band is the least at one k-point, among the states within 0.1 eV of the edge.", "A density-of-states mass gives the effective density of states at 300 K, and can lie under the conductivity mass where a band isn't parabolic.", "Values are capped at 50 mₑ. A heavier mass is only rough, and the interpolation's noise can make it far too light.", "Coordinates of k are in the reciprocal axes of the conventional cell.", "The remaining notes are on the crystal's structure and ground state.", "The gap in r²SCAN+rVV10 is typically 20 to 30% too narrow, by our tests."], "caution": "Some of these results are doubtful; see the notes after them.", "structure": {"cell": {"a": 6.55, "b": 7.757, "c": 10.353, "beta": 99.32}, "sites": [["Cd", "2a", 0.0141, 0.0004, 0.4935], ["C", "2a", 0.0299, 0.7918, 0.9763], ["C", "2a", 0.0219, 0.247, 0.903], ["C", "2a", 0.12, 0.2872, 0.1352], ["C", "2a", 0.2216, 0.1964, 0.8919], ["C", "2a", 0.3192, 0.2371, 0.1228], ["C", "2a", 0.3714, 0.1898, 0.0029], ["C", "2a", 0.3964, 0.6041, 0.7204], ["C", "2a", 0.4344, 0.8801, 0.7006], ["O", "2a", 0.1212, 0.6124, 0.3226], ["O", "2a", 0.1305, 0.926, 0.3008], ["O", "2a", 0.3654, 0.7471, 0.1996], ["N", "2a", 0.2447, 0.6598, 0.6324], ["N", "2a", 0.2676, 0.834, 0.6203], ["N", "2a", 0.4815, 0.2391, 0.2333], ["H", "2a", 0.0849, 0.3222, 0.2303], ["H", "2a", 0.1864, 0.8317, 0.97], ["H", "2a", 0.2605, 0.1658, 0.7968], ["H", "2a", 0.4281, 0.4719, 0.7501], ["H", "2a", 0.4983, 1.0087, 0.7141], ["H", "2a", 0.4717, 0.6528, 0.0049], ["S", "2a", 0.1647, 0.7585, 0.2416], ["Cl", "2a", 0.2594, 0.2591, 0.5162]], "relaxed_in": "r²SCAN+rVV10", "starting_structure": "a measured one from the Crystallography Open Database"}, "values": {"electron_mass_mₑ": 18, "electron_masses_by_direction_mₑ": {"along b": 8.6, "at 12° from the normal to the bc plane": 30, "at 12° from c": "over 50"}, "electron_mass_within_layers_mₑ": 14, "electron_density_of_states_mass_mₑ": 12, "effective_density_of_conduction_states_at_300_K_per_cm3": 1.1e+21, "conduction_bottom_at": "zone-boundary point k = (0.5, 0, 0)", "distance_to_the_next_conduction_band_eV": 0.0, "hole_mass_mₑ": 4.5, "hole_masses_by_direction_mₑ": {"along b": 1.8, "at 10° from [101]": 12, "at 15° from [10−1]": 47}, "hole_mass_within_layers_mₑ": 3.1, "hole_density_of_states_mass_mₑ": 5.2, "effective_density_of_valence_states_at_300_K_per_cm3": 3e+20, "valence_top_at": "Γ", "distance_to_the_next_valence_band_eV": 0.06}, "ground_state": {"method": "r²SCAN+rVV10", "program": "dft", "energy_above_hull_meV_per_atom": 251, "magnetic_order": "none"}, "notes_on_the_results": {"notes": ["Electrons, whose edge lies at the zone-boundary point k = (0.5, 0, 0): 8.57 mₑ along b, 30.0 at 12° from the normal to the bc plane and 59 at 12° from c, with a harmonic mean of 18.0. Within the layers the mass runs from 8.57 mₑ along b to 39.1 along [101], with a harmonic mean of 14.1. Their density-of-states mass, with all bands and valleys, is 12.3 mₑ. At the edge's own wavevector, the next band lies 0.26 eV higher. Among the states within 0.1 eV of the edge, that vertical distance falls to zero.", "HSE06 puts the conduction bottom at Γ, so the electrons' masses may differ from these."], "on_the_method": {"known_error": "We have no test on bands as narrow as its electrons' and holes', whose masses depend strongly on the functional, and whose real carriers often hop as small polarons."}}, "run_times": {"this_property": ["r²SCAN+rVV10 single point with band energies, 5 runs (46 atoms, 24 k-points): from 29 s (bands at 38 k-points) to 1.7 min (bands at 320 k-points) on 16 vCPUs (AMD EPYC), summing to 6.8 min.", "BoltzTraP2, band interpolation and Boltzmann transport (46 atoms, 11 bands, 504 irreducible k-points): 5 s on 4 vCPUs (Intel Xeon).", "Together these used 1.8 vCPU-hours."]}}